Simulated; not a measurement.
{"formula": "Cs2BaOs3O12", "space_group": "R-3m", "property": "Bader charges", "method": {"name": "r²SCAN, with Bader's analysis of the density", "program": "our DFT code", "known_error": "In our tests on over 100 crystals, our DFT code's and VASP's mean charges of an element differed by 0.01 e in the median, and by about 0.3 e at most, in perchlorates, where our DFT code's match a calculation with all the electrons."}, "notes": ["Sites are numbered by element in the order of the structure's list, and are given only where an element's atoms differ by 0.05 e or more.", "A Bader charge is not an oxidation state: in a salt it's usually smaller, and in an alloy it also counts how the atoms share the space.", "Our own script averages the atoms' charges, and gives any maximum of the density on a bond between two like atoms of a non-metal or metalloid to those atoms.", "Electrons between the atoms, as in an electride, count as an atom's unless the density has a maximum there.", "The values leave out spin–orbit coupling."], "caution": "The crystal's structure or ground state is in some doubt; see the notes after the results.", "values": {"mean_charges_e": {"Cs": 0.91, "Ba": 1.69, "Os": 2.73, "O": -0.98}, "charges_of_unlike_sites_e": {"O1": -1.04, "O2": -0.91}, "mean_basin_volumes_Å3": {"Cs": 32.5, "Ba": 23.6, "Os": 9.6, "O": 13.8}}, "structure": {"cell": {"a": 7.373, "c": 18.009}, "sites": [["Cs", "6c", 0, 0, 0.3973], ["Ba", "3a", 0, 0, 0], ["Os", "9d", 0.5, 0, 0.5], ["O", "18h", 0.1259, 0.8741, 0.1496], ["O", "18h", 0.1396, 0.8604, 0.7368]], "relaxed_in": "r²SCAN", "starting_structure": "a calculated one from the Alexandria database"}, "ground_state": {"method": "r²SCAN", "program": "our DFT code", "energy_above_hull_meV_per_atom": 21, "magnetic_order": "none"}, "notes_on_the_results": {"notes": ["The remaining notes are on the crystal's structure and ground state.", "The ground state's bands, in r²SCAN, touch or overlap only slightly, and that functional can close a real gap."]}, "run_times": {"this_property": ["Our DFT code, r²SCAN single point with Bader charges (18 atoms, 7×7×7 k-mesh): 11 s on 16 vCPUs (Intel Xeon)."]}}